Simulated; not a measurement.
{"formula": "Ag7Au4Sb", "space_group": "C2/m", "property": "Mössbauer parameters", "of": {"nucleus": "197Au"}, "method": {"name": "r²SCAN", "program": "dft", "known_error": "Those of linear gold(I) were 11 to 38% too small, and those of square-planar gold(III) up to 1.9 mm/s off, most of all where the measured one is near zero."}, "notes": ["Spin–orbit coupling is left out, which can move the gradients at and beside Au and Sb. In our tests it moved some heavy elements' by next to nothing, and Bi's in Bi₂Se₃ by over half."], "caution": "Some of these results are doubtful; see the notes after them.", "values": {"sites": {"Au1": {"isomer_shift_mm_per_s": null, "quadrupole_splitting_mm_per_s": 0.36, "Vzz_1e21_V_per_m2": 3.14, "asymmetry": 0.65, "Vzz_axis": "along b"}, "Au2": {"isomer_shift_mm_per_s": null, "quadrupole_splitting_mm_per_s": 0.33, "Vzz_1e21_V_per_m2": 2.89, "asymmetry": 0.65, "Vzz_axis": "along a"}}}, "structure": {"cell": {"a": 9.319, "b": 4.15, "c": 11.879, "beta": 109.63}, "sites": [["Ag", "2a", 0, 0, 0], ["Ag", "4i", 0.0001, 0, 0.2419], ["Ag", "4i", 0.3318, 0, 0.5911], ["Ag", "4i", 0.3356, 0, 0.838], ["Au", "4i", 0.3316, 0, 0.3241], ["Au", "4i", 0.3323, 0, 0.0808], ["Sb", "2c", 0, 0, 0.5]], "relaxed_in": "r²SCAN", "starting_structure": "a calculated one from the Alexandria database"}, "ground_state": {"method": "r²SCAN", "program": "dft", "energy_above_hull_meV_per_atom": 36, "magnetic_order": "none"}, "notes_on_the_results": {"notes": ["The parameters are for atoms at rest. Velocities are for the γ ray of 77.3 keV. The splitting has the sign of eQVzz, for the ground level's tabulated quadrupole moment Q of +547 mb (Stone, IAEA, INDC(NDS)-0833, 2021). A site's number counts its element's sites in the structure's order.", "At Au1 the isomer shift comes out as +1.20 mm/s.", "At Au2 the isomer shift comes out as +0.83 mm/s.", "At Au2, a coarser mesh of k-points changes the quadrupole splitting by 0.02 mm/s.", "By Löwdin's projections in the DFT code, Au1's d orbitals hold 9.78 electrons, and dxy + dx²−y² − (dxz + dyz)/2 − dz² is +0.01, with z along the axis of Vzz; Au2's d orbitals hold 9.80 electrons, and dxy + dx²−y² − (dxz + dyz)/2 − dz² is −0.01, with z along the axis of Vzz. These counts move charge from anions to cations, so they compare only between sites with like neighbours, and to about 0.03 electron. A positive imbalance makes Vzz more positive, but uneven p orbitals, which aren't counted, often outweigh it.", "The isomer shift is against a source in Pt, from the density at the nucleus by a straight line that is fitted to the measured shifts of 12 sites. It misses those by nearly a fifth of their range, so the shift isn't given as a value."]}, "run_times": {"this_property": ["r²SCAN single point with electric field gradients (12 atoms, 864 k-points): 66 s on 16 vCPUs (Intel Xeon).", "r²SCAN single point with electric field gradients on a coarser k-mesh as a check (12 atoms, 432 k-points): 71 s on 4 vCPUs (Intel Xeon).", "r²SCAN single point (12 atoms, 432 k-points): 13 s on 16 vCPUs (AMD EPYC).", "Together these used 26 vCPU-minutes."]}}